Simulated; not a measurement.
{"formula": "Ce2SiCl2", "space_group": "R-3m", "property": "band gap", "method": {"name": "HSE06, without phonons or spin–orbit coupling", "program": "dft", "known_error": "We have no test on such magnets, and in our tests on 44 magnetic insulators of 3d metals HSE06 missed the measured gap by 0.7 eV on average."}, "notes": ["Whether the gap is direct is judged in the zone of the magnetic cell, which is twice as large as the crystal's primitive cell and folds its bands.", "The remaining notes are on the crystal's structure and ground state.", "r²SCAN leaves the 4f electron of trivalent Ce at the Fermi level, which can make an insulator a metal. A partly filled 4f shell has several states in r²SCAN, and a calculation can end in one that is up to 0.1 eV per atom above the lowest.", "r²SCAN+rVV10 can choose the wrong magnetic order, or give one to a crystal that really has none."], "structure": {"cell": {"a": 4.281, "c": 27.849}, "sites": [["Ce", "6c", 0, 0, 0.3946], ["Si", "3a", 0, 0, 0], ["Cl", "6c", 0, 0, 0.2164]], "relaxed_in": "r²SCAN+rVV10", "starting_structure": "a calculated one, made by putting other elements into a structure from the Materials Project or the Crystallography Open Database and relaxing it with the learned potential PET-OMat"}, "values": {"band_gap_eV": 0.63, "gap_type": "indirect, but nearly direct", "least_direct_gap_eV": 0.64}, "ground_state": {"method": "r²SCAN+rVV10", "program": "dft", "energy_above_hull_meV_per_atom": 19, "band_gap_eV": 0.13, "magnetic_order": "antiferromagnetic"}, "run_times": {"this_property": ["HSE06 single point with band energies, 3 runs (10 atoms, 30 k-points, bands at 7 k-points, spin-polarised): 4.6 to 7.6 min each on 16 vCPUs (AMD EPYC), summing to 17 min.", "PBEsol+U single point, 3 runs (10 atoms, 12 k-points, spin-polarised): 13 s to 2.5 min each on 4 vCPUs (Intel Xeon), summing to 3.2 min.", "PBEsol+U search for the lowest filling of the orbitals (10 atoms, 12 k-points, spin-polarised, light settings): 71 s on 4 vCPUs (Intel Xeon).", "Together these used 4.8 vCPU-hours."]}}